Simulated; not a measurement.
{"what": "The passage of one Fe atom through monolayer 1H-MoSe₂ with two neighbouring empty Se columns.", "series": ["Metals through monolayer 1H-MoSe₂ with two neighbouring empty Se columns (the metal changes)", "Fe through openings in monolayer 1H-MoSe₂ (the opening changes)"], "method": "Plane-wave PAW DFT in our DFT code, with a smooth cutoff about 510 eV, Gaussian smearing of 0.01 eV, a dipole correction and a search for lower electronic states at each minimum and top. Structures, and every value that names no other method, are from r²SCAN+rVV10 on Γ alone, at its own lattice constant. The values of HSE06+rVV10, rev-vdW-DF2, RPBE are single points at those structures, and not their own minima or saddles. HSE06's rVV10 has our DFT code's own fitted damping. RPBE has no dispersion. Each value under energies includes the change that r²SCAN+rVV10 gave on a Γ-centred 3×3 k-mesh. The periodic cell is neutral, with one guest, and the sheet free-standing, with no substrate, metal film or field. Energies are static, with no zero-point or thermal terms, and with collinear spin and no spin–orbit coupling.", "search": "The learned potential PET-MAD-S 1.6 proposed the structures: it dropped the atom on up to ten spots of each face (or of one, where they're alike) and put it at 16 random places in the sheet, all within 3.1 Å of the defect's middle, and relaxed 10 ways through, of which 2 had their minima relaxed in DFT. The minima and tops given here were then relaxed in r²SCAN+rVV10, with every atom free and the cell fixed, the tops by a climbing elastic band. The atom was also dropped into the widest channel in r²SCAN+rVV10 itself. The path is the lowest over all those hops, which may be joined through copies by symmetry. Hops that looked far lower than the highest weren't climbed. No path was tried on which the atom stays behind in place of one of the sheet's, so a lower route may exist.", "lab_check": "The barriers are unchecked, as we found no measured one for a metal's passage through a known opening. Against related measurements, mostly on supported sheets or bulk crystals, r²SCAN+rVV10 missed two of our marks. Taking a top under the free atom's energy plus 0.3 eV as passable, it gave 4 of 5 reported outcomes (3 of them inferred with DFT's help), but not the only one that was blocked, Au at bilayer silica. For K on graphene it gave a binding 46% (0.46 eV) stronger, and a height just over 7% lower, than those on graphite, against marks of 25% and 7%. It met our marks on 6 bond lengths in graphene's holes (1.2% off on average; 4 are EXAFS fits of N-doped carbon powders) and on adatoms' sites and magnetism (5 of 6 right, but not Co's site).", "known_errors": "The search can miss a lower path or minimum. A second one, with other random starts and twice the effort, moved 5 of 58 random cases' barriers by over 0.1 eV: one down by 0.4 eV (53%), and four up by 8 to 14%. Another learned potential led DFT to a barrier over 0.1 eV lower in 2 of 27 (by 4 to 5%), and to such a deeper minimum in 1 of 28 (by 7% of its binding). Cells about twice as large moved 10 barriers by 0.05 eV on average (1.5% of their mean, but 45% of the smallest), and their binding energies by up to 7%, though the cases that depend most on the k-mesh weren't among them. In 4 cases VASP, on the same structures, differed by up to 0.02 eV in the barrier (at most 8%) and up to 0.13 eV in the binding energy (29% of that one).", "definitions": "A minimum counts if the guest has pulled none of the sheet's atoms from its place and lies within 3.9 Å of the defect's axis, or else only where no other was found. A landing is the lowest such one that an atom dropped from that side relaxed into, which can lie within the sheet, or at which the proposed paths stopped at over 2.2 Å from the middle on that side, if the way from there has the same top. A barrier is the path's top over that landing, so it leaves out the energy to get away again afterwards. The binding energy is the free atom's and the empty sheet's, less that of the deepest minimum that counts, which needn't lie on the path. A height is over the sheet's middle plane, as that lies about the atom. The solid metal is bcc Fe.", "empty_sheet": {"cell": "Mo27Se50", "unstrained_lattice_constant_A": 3.304, "faces_are_alike": true, "widest_straight_channel_radius_to_the_nuclei_A": 2.0, "cell_moment_muB": {"r²SCAN+rVV10": 0.0, "HSE06+rVV10": 0.0, "rev-vdW-DF2": 0.0, "RPBE": 0.0}, "highest_filled_and_lowest_empty_level_from_the_upper_vacuum_eV": {"r²SCAN+rVV10": [-5.41, -4.77], "HSE06+rVV10": [-5.7, -4.52]}, "about": "This is the lowest form that was found from starts near the plain cut. One whose atoms have hopped to other sites could be lower.", "largest_move_as_the_opening_relaxed_A": 1.86}, "free_atom_moment_muB": {"r²SCAN+rVV10": 4.0, "HSE06+rVV10": 4.0, "rev-vdW-DF2": 4.0, "RPBE": 4.0}, "outcome": "In r²SCAN+rVV10 the opening holds the atom 2.7 eV more tightly than the perfect sheet does, so getting away costs more than passing.", "energies": {"barrier_from_above_eV": {"r²SCAN+rVV10": 0.41, "HSE06+rVV10": 0.25, "rev-vdW-DF2": 0.43, "RPBE": 0.45}, "binding_energy_eV": {"r²SCAN+rVV10": 4.4, "HSE06+rVV10": 3.71, "rev-vdW-DF2": 4.46, "RPBE": 3.62}, "top_over_the_free_atom_eV": {"r²SCAN+rVV10": -3.85, "HSE06+rVV10": -3.23, "rev-vdW-DF2": -3.95, "RPBE": -3.15}, "top_over_the_deepest_minimum_eV": {"r²SCAN+rVV10": 0.55, "HSE06+rVV10": 0.49, "rev-vdW-DF2": 0.5, "RPBE": 0.47}, "deepest_minimum_over_the_solid_metal_eV": {"r²SCAN+rVV10": 0.48}, "top_over_the_solid_metal_eV": {"r²SCAN+rVV10": 1.03}, "deepest_minimum_over_an_adatom_on_the_perfect_sheet_eV": {"r²SCAN+rVV10": -2.73, "HSE06+rVV10": -2.98, "rev-vdW-DF2": -2.6, "RPBE": -2.45}, "top_over_an_adatom_on_the_perfect_sheet_eV": {"r²SCAN+rVV10": -2.18, "HSE06+rVV10": -2.49, "rev-vdW-DF2": -2.1, "RPBE": -1.98}}, "agreement": {"barrier_from_above": "The 4 functionals span 0.20 eV (49% of r²SCAN+rVV10's value), and agree on the sign.", "binding_energy": "The 4 functionals span 0.84 eV (19% of r²SCAN+rVV10's value), and agree on the sign.", "top_over_the_free_atom": "The 4 functionals span 0.80 eV (21% of r²SCAN+rVV10's value), and agree on the sign."}, "rates": {"about": "log₁₀ of the passages a second of an atom at the upper landing, by Arrhenius's law with an assumed, and not calculated, attempt frequency of 10¹³ per second. It leaves out getting away on the far side, and the atom's leaving by easier ways.", "at_100_C": {"r²SCAN+rVV10": 7.5, "HSE06+rVV10": 9.6, "rev-vdW-DF2": 7.2, "RPBE": 6.9, "spread_in_decades": 2.7}, "at_400_C": {"r²SCAN+rVV10": 9.9, "HSE06+rVV10": 11.1, "rev-vdW-DF2": 9.8, "RPBE": 9.6, "spread_in_decades": 1.5}}, "landing_from_above": {"height_A": 1.41, "nearest_neighbours_A": {"Mo": [2.42, 2.46], "Se": [2.46, 2.47, 2.65]}, "guest_hirshfeld_moment_muB": 2.73, "guest_bader_charge_e": 0.42, "largest_move_of_a_sheet_atom_A": 0.13, "cell_moment_muB": {"r²SCAN+rVV10": 2.0, "HSE06+rVV10": 2.0, "rev-vdW-DF2": 2.0, "RPBE": 2.0}, "highest_filled_and_lowest_empty_level_from_the_upper_vacuum_eV": {"r²SCAN+rVV10": [-5.25, -4.66], "HSE06+rVV10": [-5.47, -4.51]}}, "deepest_minimum": {"height_A": 1.36, "nearest_neighbours_A": {"Se": [2.44, 2.45, 2.67], "Mo": [2.49, 2.56, 2.58]}, "guest_hirshfeld_moment_muB": 3.05, "guest_bader_charge_e": 0.48, "sheet_bonds_opened": ["Mo–Mo from 2.52 to 3.41 Å", "Mo–Mo from 2.70 to 4.23 Å"], "sheet_bonds_made": ["Mo–Mo from 3.89 to 2.37 Å"], "largest_move_of_a_sheet_atom_A": 1.33, "cell_moment_muB": {"r²SCAN+rVV10": 4.0, "HSE06+rVV10": 4.0, "rev-vdW-DF2": 4.0, "RPBE": 4.0}, "highest_filled_and_lowest_empty_level_from_the_upper_vacuum_eV": {"r²SCAN+rVV10": [-5.36, -4.95], "HSE06+rVV10": [-5.63, -4.75]}}, "top_of_the_path": {"height_A": 0.99, "nearest_neighbours_A": {"Mo": [2.34, 2.57, 2.79], "Se": [2.48]}, "guest_hirshfeld_moment_muB": 2.91, "guest_bader_charge_e": 0.41, "largest_move_of_a_sheet_atom_A": 0.38, "cell_moment_muB": {"r²SCAN+rVV10": 2.0, "HSE06+rVV10": 2.0, "rev-vdW-DF2": 2.0, "RPBE": 2.0}, "highest_filled_and_lowest_empty_level_from_the_upper_vacuum_eV": {"r²SCAN+rVV10": [-5.3, -4.85], "HSE06+rVV10": [-5.55, -4.7]}, "energy_of_bending_the_sheet_alone_eV": 0.32}, "path": {"about": "From above to below, in r²SCAN+rVV10, without the finer mesh. Energies count from the landing from above, and the images' include the smearing's entropy.", "steps": [{"minimum_eV": 0.0, "height_A": 1.41, "nearest_neighbours_A": {"Mo": [2.42, 2.46], "Se": [2.46, 2.47, 2.65]}}, {"hop": "climbed", "top_eV": 0.41, "images_height_A": [1.41, 1.28, 0.99, 0.75, 0.0], "images_eV": [0.0, 0.14, 0.41, 0.35, 0.25], "images_cell_moment_muB": [2.0, 2.0, 2.0, 2.0, 2.0]}, {"minimum_eV": 0.25, "height_A": 0.0, "nearest_neighbours_A": {"Mo": [2.28, 2.5, 2.62], "Se": [2.56, 2.56]}}, {"hop": "a copy of another by symmetry", "top_eV": 0.41, "images_height_A": [-0.0, -0.75, -0.99, -1.28, -1.41], "images_eV": [0.25, 0.35, 0.41, 0.14, 0.0], "images_cell_moment_muB": [2.0, 2.0, 2.0, 2.0, 2.0]}, {"minimum_eV": 0.0, "height_A": -1.41, "nearest_neighbours_A": {"Mo": [2.42, 2.46], "Se": [2.46, 2.47, 2.65]}}], "crosses_this_far_from_the_axis_A": 2.9, "higher_paths_tops_eV": [0.81]}, "structures": {"about": "Cartesian positions in Å, from r²SCAN+rVV10, of the guest and of 24 of the sheet's atoms about its way.", "cell": [[14.866, 8.583, 0.0], [-14.866, 8.583, 0.0], [0.0, 0.0, 17.0]], "empty": ["Mo 4.09 -3.28 0.00", "Mo 2.14 -0.85 0.00", "Se 3.93 -1.35 1.68", "Se 3.93 -1.35 -1.68", "Mo 5.65 -0.39 0.00", "Mo -0.38 -0.86 0.00", "Mo -2.23 2.57 0.00", "Mo 0.11 2.32 0.00", "Se 0.83 0.56 1.72", "Se 0.83 0.56 -1.72", "Mo -0.78 5.26 0.00", "Se 0.81 4.11 1.64", "Se 0.81 4.11 -1.64", "Mo 4.16 2.47 0.00", "Se 5.73 1.48 1.66", "Se 5.73 1.48 -1.66", "Mo 2.55 5.16 0.00", "Se 4.18 4.30 1.67", "Se 4.18 4.30 -1.67", "Mo 0.88 -3.24 0.00", "Se 2.47 -4.24 1.67", "Se 2.47 -4.24 -1.67", "Se -2.21 -1.35 1.67", "Se -2.21 -1.35 -1.67"], "landing_from_above": ["Fe 3.18 0.88 1.42", "Mo 4.07 -3.29 -0.02", "Mo 2.18 -0.82 -0.05", "Se 4.00 -1.43 1.72", "Se 3.97 -1.36 -1.70", "Mo 5.67 -0.40 0.03", "Mo -0.35 -0.89 0.01", "Mo -2.22 2.56 0.00", "Mo 0.12 2.31 0.01", "Se 0.77 0.58 1.82", "Se 0.80 0.53 -1.73", "Mo -0.78 5.26 0.00", "Se 0.82 4.13 1.63", "Se 0.82 4.10 -1.63", "Mo 4.27 2.52 0.02", "Se 5.75 1.46 1.77", "Se 5.77 1.47 -1.67", "Mo 2.54 5.19 -0.01", "Se 4.17 4.36 1.69", "Se 4.15 4.33 -1.72", "Mo 0.84 -3.25 0.00", "Se 2.46 -4.24 1.66", "Se 2.44 -4.23 -1.68", "Se -2.21 -1.36 1.67", "Se -2.20 -1.37 -1.66"], "deepest_minimum": ["Fe 1.77 -1.59 1.42", "Mo 4.06 -3.20 0.05", "Mo 2.80 0.30 0.05", "Se 4.16 -1.22 1.75", "Se 4.00 -1.20 -1.60", "Mo 5.82 -0.40 -0.01", "Mo -0.35 -0.99 0.07", "Mo -2.22 2.56 -0.01", "Mo 0.14 2.32 0.02", "Se 0.79 0.61 1.83", "Se 0.88 0.52 -1.64", "Mo -0.81 5.25 -0.01", "Se 0.78 4.14 1.65", "Se 0.77 4.11 -1.66", "Mo 4.22 2.20 -0.01", "Se 5.86 1.47 1.69", "Se 5.85 1.45 -1.72", "Mo 2.47 5.12 -0.01", "Se 4.10 4.17 1.63", "Se 4.10 4.17 -1.66", "Mo 0.65 -3.34 0.04", "Se 2.42 -4.16 1.74", "Se 2.42 -4.15 -1.61", "Se -2.24 -1.39 1.67", "Se -2.17 -1.38 -1.65"], "top_of_the_path": ["Fe 2.57 1.50 1.00", "Mo 4.05 -3.24 0.02", "Mo 2.09 -0.81 -0.01", "Se 3.91 -1.28 1.68", "Se 3.91 -1.31 -1.66", "Mo 5.67 -0.37 0.01", "Mo -0.44 -0.95 -0.03", "Mo -2.27 2.56 0.00", "Mo 0.05 2.23 0.04", "Se 0.49 0.44 1.85", "Se 0.72 0.53 -1.72", "Mo -0.75 5.22 0.02", "Se 0.89 4.04 1.65", "Se 0.85 4.04 -1.59", "Mo 4.35 2.63 -0.01", "Se 5.83 1.51 1.67", "Se 5.80 1.47 -1.70", "Mo 2.59 5.18 0.01", "Se 4.22 4.38 1.73", "Se 4.20 4.40 -1.75", "Mo 0.83 -3.27 0.00", "Se 2.45 -4.22 1.69", "Se 2.46 -4.22 -1.66", "Se -2.28 -1.42 1.64", "Se -2.26 -1.41 -1.71"]}, "run_times": ["relaxation with r²SCAN+rVV10 in our DFT code (3 atoms): 7 s on 8 vCPUs (AMD EPYC).", "starting structures, relaxed by the learned potential PET-MAD-S 1.6 (77 atoms): 75 s on 4 vCPUs (AMD EPYC).", "r²SCAN+rVV10 relaxations in our DFT code, with searches for lower electronic states, 27 runs (77 to 78 atoms): 185 to 2,776 s each on 16 vCPUs (AMD EPYC, Intel Xeon).", "a search for resting places and paths, by the learned potential PET-MAD-S 1.6 (78 atoms): 1,009 s on 8 vCPUs (AMD EPYC).", "r²SCAN+rVV10 climbing elastic band in our DFT code, with a search for lower electronic states at its top, 2 runs (78 atoms): 1,808 to 2,110 s each on 16 vCPUs (AMD EPYC).", "single points in our DFT code, with searches for lower electronic states, by r²SCAN+rVV10, rev-vdW-DF2, RPBE, 5 runs (1 to 78 atoms): 396 to 2,072 s each on 16 vCPUs (AMD EPYC, Intel Xeon).", "HSE06+rVV10 single point in our DFT code, started from r²SCAN+rVV10's, with searches for lower electronic states, 3 runs (78 atoms): 77 to 158 s each on one H100.", "single points in our DFT code, with searches for lower electronic states, by r²SCAN+rVV10 (77 atoms): 692 s on 16 vCPUs (Intel Xeon).", "HSE06+rVV10 single point in our DFT code, started from r²SCAN+rVV10's, with searches for lower electronic states (1 atoms): 28 s on one H200.", "HSE06+rVV10 single point in our DFT code, started from r²SCAN+rVV10's, with searches for lower electronic states (77 atoms): 5,116 s on 16 vCPUs (AMD EPYC).", "r²SCAN+rVV10 relaxation of the solid metal in our DFT code (1 atoms): 9 s on 8 vCPUs (AMD EPYC)."]}